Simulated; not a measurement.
{"formula": "HgTe", "space_group": "F-43m", "property": "the elastic constants, and the bulk, shear and Young's moduli, in a hybrid", "method": {"name": "small strains in a hybrid, starting from the crystal as relaxed in HSEsol", "program": "dft", "run_in": "HSEsol", "as_run": ["The DFT code strained the relaxed crystal in HSEsol. Its stresses are corrected for a coarse k-mesh by runs of r²SCAN. r²SCAN has next to no gap there, so that correction is rough."], "in_general": "The crystal is strained slightly along each independent direction, in the hybrid that relaxed it and its own magnetic order. Each cell's atoms are relaxed on a coarse k-mesh, and r²SCAN's change of stress on a fine one corrects for that, except in a magnetic or correlated insulator, or where a strain nearly closes r²SCAN's gap. The moduli are Hill's means at 0 K. The DFT code relaxes the crystal and each strained cell's atoms, and gives the stresses. Our own scripts combine them and fit the constants."}, "caution": "Some of these results are doubtful; see the notes after them.", "values": {"bulk_modulus_in_GPa": 46, "shear_modulus_in_GPa": 16, "Young's_modulus_in_GPa": 44}, "structure": {"cell": {"a": 6.477}, "sites": [["Hg", "4a", 0, 0, 0], ["Te", "4c", 0.25, 0.25, 0.25]], "relaxed_in": "HSEsol", "starting_structure": "a measured one from the Crystallography Open Database"}, "notes_on_the_results": {"notes": ["The DFT code strained the relaxed crystal in HSEsol. Its stresses are corrected for a coarse k-mesh by runs of r²SCAN. r²SCAN has next to no gap there, so that correction is rough.", "Elastic constants in GPa (atoms relaxed under strains of about 2%): C₁₁ = 58.8, C₁₂ = 39.8, C₄₄ = 23.7.", "A polycrystal, by Hill's mean: bulk modulus 46.1 GPa, shear modulus 16.4 GPa, Young's modulus 44.1 GPa, Poisson's ratio 0.34.", "With 1,000 k-points on the coarse mesh in place of 729, the bulk and shear moduli are 46.1 and 16.4 GPa, and single strains' stiffnesses move by up to 1%.", "Held at the hybrid's lattice and not its own, and with its atoms relaxed, r²SCAN gives a bulk modulus of 49.8 GPa and a shear modulus of 13.0 GPa."], "on_the_method": {"caveats": ["With 1,000 k-points on the coarse mesh in place of 729, the bulk and shear moduli are 46.1 and 16.4 GPa, and single strains' stiffnesses move by up to 1%."]}}, "run_times": {"this_calculation": ["r²SCAN relaxation in a fixed cell for the elastic constants (2 atoms, 18×18×18 k-mesh, 1 step): 18 s on 4 vCPUs (AMD EPYC).", "r²SCAN relaxation in a fixed cell for the elastic constants, 2 runs (2 atoms, 18×18×18 k-mesh, 3 steps): 32 to 49 s each on 16 vCPUs.", "HSEsol relaxation in a fixed cell for the elastic constants, 2 runs (2 atoms, 9×9×9 k-mesh, 4 steps): 2.0 to 2.4 min each on 16 vCPUs (AMD EPYC).", "r²SCAN single point for the elastic constants, 6 runs (2 atoms): from 5 s (9×9×9 k-mesh) to 25 s (18×18×18 k-mesh) on 4 vCPUs, summing to 72 s.", "HSEsol single point for the elastic constants, 2 runs (2 atoms, 10×10×10 k-mesh): 55 to 97 s each on 16 vCPUs.", "Together these used 2.3 vCPU-hours."]}}